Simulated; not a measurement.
{"formula": "MgIn6Sn2", "space_group": "P-3m1", "property": "Mössbauer parameters", "of": {"nucleus": "119Sn"}, "method": {"name": "r²SCAN", "program": "dft", "known_error": "In our tests its isomer shifts missed 27 measured ones by 0.12 mm/s on average, and its splittings were typically a quarter off, and too large for tin(II)."}, "notes": ["The parameters are for atoms at rest. Velocities are for the γ ray of 23.87 keV. The splitting has the sign of eQVzz, for the excited level's tabulated quadrupole moment Q of −132 mb (Stone, IAEA, INDC(NDS)-0833, 2021).", "The isomer shift is against CaSnO₃ or SnO₂, from the density at the nucleus by a straight line that is fitted to the measured shifts of 27 sites. How well it ranks similar crystals hasn't been tested.", "Spin–orbit coupling is left out, which can move the gradients at and beside In and Sn. In our tests it moved some heavy elements' by next to nothing, and Bi's in Bi₂Se₃ by over half.", "The remaining notes are on the crystal's structure and ground state.", "r²SCAN puts grey tin, the reference for Sn, about 0.1 eV per atom too far below white tin, the metal (against the real difference in Mehl et al., arXiv:2010.07168). So a metal's formation energy can be about 0.1 eV too high for each Sn atom, as our fit to measured intermetallics also finds, with a wide scatter. That changes its energy above the hull only where elemental Sn is a competing phase."], "values": {"sites": {"Sn": {"isomer_shift_mm_per_s": 2.44, "quadrupole_splitting_mm_per_s": 0.72, "Vzz_1e21_V_per_m2": -8.72, "asymmetry": 0, "Vzz_axis": "along c (towards a neighbouring In)"}}}, "structure": {"cell": {"a": 5.309, "c": 9.747}, "sites": [["Mg", "1a", 0, 0, 0], ["In", "2c", 0, 0, 0.3312], ["In", "2d", "1/3", "2/3", 0.1409], ["In", "2d", "1/3", "2/3", 0.5144], ["Sn", "2d", "1/3", "2/3", 0.8261]], "relaxed_in": "r²SCAN", "starting_structure": "a calculated one from the Alexandria database"}, "ground_state": {"method": "r²SCAN", "program": "dft", "energy_above_hull_meV_per_atom": 79, "magnetic_order": "none"}, "notes_on_the_results": {"notes": ["By Löwdin's projections, Sn's valence shell holds 1.47 s and 2.67 p electrons, of which the p orbital along the axis of Vzz holds 0.93 electrons, and the two across it 0.87 each on average. These counts move charge from anions to cations, so they compare only between sites with like neighbours, and to about 0.03 electron. In our tests an imbalance of under 0.2 electron followed the gradient poorly. In a few test crystals an s electron was worth about +3.6 mm/s of shift, and a p electron −0.4."]}, "run_times": {"this_property": ["r²SCAN single point with electric field gradients, 2 runs (9 atoms): 9 s (972 k-points) and 14 s (1,944 k-points) on 16 vCPUs (AMD EPYC).", "r²SCAN single point (9 atoms, 450 k-points): 31 s on 4 vCPUs (AMD EPYC).", "Together these used 8.2 vCPU-minutes."]}}